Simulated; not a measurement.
{"material": "amorphous Si₅₉B₂₃Ti₁₈ oxide", "nominal_atomic_percent": {"B": 7.97, "O": 65.34, "Si": 20.45, "Ti": 6.24}, "how_its_cells_were_made": "The learned potential PET-MAD-S 1.6 cooled 6 melts of about 100 atoms (starting temperature 4200 to 4500 K) at 120 K/ps, with its pressure corrected to DFT's, to 45% of their starting temperature, and then to 300 K in a few ps. VASP, in r²SCAN+rVV10 without spin, then relaxed each glass's atoms and volume at 0 K. Springs kept the hot anions from pairing. So fast a quench leaves more disorder than a real glass has, and the composition may really crystallise or unmix.", "cell": "Number 4 of 6. One cell's values scatter about the glass's.", "atoms_in_the_cell": {"B": 8, "O": 66, "Si": 20, "Ti": 7}, "structure": {"method": "A learned potential's quench, last relaxed in r²SCAN+rVV10 by our DFT code.", "cubic_cell_side_angstrom": 11.296, "positions_angstrom": {"B": [[8.49, 8.97, 5.53], [5.28, 1.67, 4.84], [4.07, 9.51, 7.77], [9.5, 5.63, 0.94], [10.73, 5.81, 5.56], [3.81, 2.66, 11.13], [10.6, 8.7, 9.45], [5.78, 6.07, 10.13]], "O": [[9.64, 1.29, 10.75], [0.81, 0.64, 0.21], [4.46, 6.21, 9.76], [6.55, 1.16, 4.66], [10.82, 6.68, 6.7], [5.05, 2.63, 5.75], [8.64, 8.18, 6.63], [0.31, 0.72, 8.95], [7.29, 5.77, 4.08], [2.85, 10.22, 0.42], [3.35, 5.57, 1.01], [5.06, 2.15, 8.28], [6.23, 6.64, 11.29], [0.31, 2.95, 10.33], [9.88, 6.12, 4.57], [8.42, 3.44, 9.2], [4.25, 1.21, 4.08], [2.41, 1.34, 6.27], [9.08, 1.49, 6.26], [4.8, 5.27, 4.86], [3.24, 3.62, 10.34], [7.08, 7.98, 2.11], [9.34, 9.21, 1.88], [8.45, 8.44, 4.28], [5.96, 3.9, 2.82], [8.56, 5.74, 7.66], [0.24, 9.32, 8.68], [1.51, 3.55, 7.48], [9.08, 5.3, 2.18], [0.63, 10.78, 6.58], [2.36, 10.71, 4.51], [2.68, 6.14, 3.57], [4.22, 10.25, 2.67], [2.63, 6.05, 6.25], [6.44, 1.41, 2.09], [3.32, 1.39, 11.07], [6.64, 5.37, 9.36], [2.22, 6.05, 8.75], [8.93, 3.73, 4.32], [6.87, 3.83, 7.19], [9.58, 6.92, 0.53], [7.43, 3.27, 0.62], [7.08, 0.31, 7.54], [9.82, 7.69, 8.95], [0.22, 4.74, 5.72], [4.83, 2.99, 0.66], [9.58, 10.8, 7.9], [2.45, 0.81, 2.23], [4.22, 8.13, 7.71], [10.41, 9.13, 10.73], [9.88, 4.63, 0.07], [7.8, 8.74, 11.07], [3.16, 8.03, 1.79], [10.98, 5.02, 8.85], [4.81, 10.3, 8.61], [7.19, 10.4, 3.0], [5.24, 9.06, 0.51], [5.12, 6.43, 2.64], [1.06, 5.37, 11.03], [2.62, 3.8, 4.78], [4.47, 4.66, 7.5], [6.79, 1.07, 10.21], [8.35, 10.32, 5.64], [8.84, 1.09, 3.36], [0.12, 2.11, 4.75], [3.15, 10.1, 6.94]], "Si": [[9.43, 7.09, 7.51], [11.22, 1.39, 10.38], [6.53, 8.1, 0.58], [2.33, 0.45, 0.65], [3.17, 5.32, 4.89], [3.32, 0.1, 3.4], [7.66, 4.6, 8.36], [9.29, 8.5, 0.41], [5.82, 5.33, 3.59], [8.04, 9.05, 2.85], [7.27, 0.68, 3.27], [8.79, 5.23, 3.76], [8.51, 0.11, 6.84], [6.16, 2.91, 1.56], [11.19, 10.76, 8.02], [3.89, 9.39, 1.34], [5.33, 3.32, 7.17], [3.55, 6.54, 2.26], [11.17, 4.5, 10.38], [2.16, 11.05, 6.09]], "Ti": [[1.48, 2.82, 5.77], [8.12, 2.27, 10.55], [2.83, 5.34, 10.6], [9.63, 2.11, 4.65], [0.94, 5.21, 7.54], [5.8, 0.57, 8.76], [3.77, 6.34, 7.83]]}}, "density": {"method": "The volume that VASP's r²SCAN+rVV10 gave after the learned potential's quench.", "known_error": "It was 4% from the measured density (root mean square) in 45 oxide glasses and dense films.", "g_per_cm3": 2.35}, "thermal_conductivity": {"method": "Calculated by the harmonic theory of Allen and Feldman, in r²SCAN+rVV10 without spin, by our plane-wave PAW DFT code. That relaxed the cell's atoms again at its volume, to 0.003 eV/Å, and found its force constants by perturbation theory, at 500 eV and Γ. They were interpolated to 4×4×4 wavevectors, with the long-ranged forces of the Born charges. A mode's diffusivity sums its couplings to the others by the heat flux, and we gave that sum's delta function a Gaussian's standard deviation of 1.5 meV, which is four spacings of the lower half of the modes. The modes have Bose–Einstein statistics, and the structure is frozen at every temperature. Anharmonicity, the long free paths of sound waves, any electrons' heat and a film's interfaces are left out.", "known_error": "It usually reads low, and it failed its check on films. For about 55 bulk oxide glasses at room temperature, it gave a median 0.8 of the measured value, and 0.65 to 1.1 for eight in ten. About a quarter of those were measured as diffusivities, which we multiplied by our own heat capacities. For 19 oxide and nitride films the median was 0.8 too, but that range was 0.5 to 1.6, and it predicted the changes between one laboratory's films no better than assuming none. In–Zn and In–Ga–Zn oxides read 0.45 to 0.75, and no oxide of Hf or Zr could be checked. Other temperatures are nearly unchecked, and the cold values can be much lower still, as Si₃N₄'s was at 100 K.", "at_300_k_w_per_m_k": 0.8, "along_x_y_and_z_at_300_k_w_per_m_k": [0.711, 0.863, 0.827], "by_temperature_w_per_m_k": {"100 K": 0.427, "150 K": 0.574, "200 K": 0.673, "250 K": 0.745, "300 K": 0.8, "400 K": 0.877, "500 K": 0.927, "600 K": 0.961}}, "dielectric_response": {"method": "Perturbation theory in r²SCAN+rVV10 by our DFT code, on a shifted 2×2×2 mesh, with the ions' part from the harmonic modes at Γ. One soft mode can dominate that part in a cell.", "known_error": "These weren't themselves checked against measurements. In 356 oxide cells both constants were a median 2% above those of a method in VASP, whose static constant erred by about 25% against measured oxides. That one was 1.6 to 1.8 times too high for five of nine films with much La or Zr, and only 0.4 to 0.6 of the four highest measured constants, those of Nb₂O₅, SrTa₂O₆, LaLuO₃ and a bismuth borate.", "electronic_dielectric_constant": 2.51, "static_dielectric_constant": 4.91, "mean_born_charges_e": {"B": 2.46, "O": -1.76, "Si": 3.45, "Ti": 3.92}}, "run_times": ["r²SCAN+rVV10 relaxation, perturbation theory with a field and Allen–Feldman sums in our DFT code (101 atoms): 483 s on 16 vCPUs (AMD EPYC)."]}